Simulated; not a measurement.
{"formula": "VWNiIr", "space_group": "Pmmm", "property": "Bader charges", "method": {"name": "r²SCAN, with Bader's analysis of the density", "program": "our DFT code", "known_error": "In our tests on over 100 crystals, our DFT code's and VASP's mean charges of an element differed by 0.01 e in the median, and by about 0.3 e at most, in perchlorates, where our DFT code's match a calculation with all the electrons."}, "notes": ["A Bader charge is not an oxidation state: in a salt it's usually smaller, and in an alloy it also counts how the atoms share the space.", "Our own script averages the atoms' charges, and gives any maximum of the density on a bond between two like atoms of a non-metal or metalloid to those atoms.", "Electrons between the atoms, as in an electride, count as an atom's unless the density has a maximum there.", "The values leave out spin–orbit coupling."], "values": {"mean_charges_e": {"V": 1.08, "W": 0.53, "Ni": -0.32, "Ir": -1.28}, "mean_basin_volumes_Å3": {"V": 9.2, "W": 14.4, "Ni": 11.4, "Ir": 18.2}}, "structure": {"cell": {"a": 3.676, "b": 3.77, "c": 3.839}, "sites": [["V", "1a", 0, 0, 0], ["W", "1f", 0.5, 0.5, 0], ["Ni", "1g", 0, 0.5, 0.5], ["Ir", "1d", 0.5, 0, 0.5]], "relaxed_in": "r²SCAN", "starting_structure": "a calculated one from the Alexandria database"}, "ground_state": {"method": "r²SCAN", "program": "our DFT code", "energy_above_hull_meV_per_atom": 57, "magnetic_order": "none"}, "run_times": {"this_property": ["Our DFT code, r²SCAN single point with Bader charges (4 atoms, 4,004 k-points): 39 s on 4 vCPUs (AMD EPYC)."]}}